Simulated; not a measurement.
{"material": "amorphous In₅₀Zn₅₀ oxide", "family": "amorphous oxide semiconductors", "design": {"base": "Zn", "second": "In", "second_percent": 50, "third": null, "third_percent": 0, "fourth": null, "fourth_percent": 0}, "nominal_atomic_percent": {"In": 22.22, "O": 55.56, "Zn": 22.22}, "method": "The learned potential PET-MAD-S 1.6 cooled 6 melts of about 99 atoms (starting temperature 2900 to 3400 K) at 63 to 75 K/ps, with its pressure corrected to DFT's, to 45% of their starting temperature, and then to 300 K in a few ps. r²SCAN+rVV10 then relaxed each glass's atoms and volume at 0 K. Springs kept the hot anions from pairing. So fast a quench leaves more disorder than a real glass has, and the composition may really crystallise or unmix. VASP then calculated the cells in r²SCAN+rVV10 at one k-point, without spin. A learned potential proposes how the ions follow a strain or a field, and directions in which it slides are pinned. That can leave one cell's modulus a fifth too high. The moduli are Voigt's averages, an upper bound. Neighbours are counted within 1.32 times the cation's usual distance to its three nearest anions, and their means are over the cations. The mean bond length averages each kind of bond's median. The formation energy is from the elements' crystals and molecules, with no correction. The electrons' responses are plain r²SCAN's. The spectrum is of independent electrons on a finer mesh, with the empty bands raised by HSE06's shift. Tauc's line is fitted where α is 30,000 to 200,000 per cm, and no gap is given where it ends well below the cells' lowest transitions. The index is at 633 nm, from ε∞ in a finite field, with that spectrum's dispersion.", "check_against_measurements": {"summary": "Against measurements on dense films and bulk glasses of oxides and oxynitrides, this method's mean error, and its root-mean-square error in a change, were: density 1% low and 5% (45 cases); Young's modulus 18% low and 21% (29 cases); index 1% high and 3% (34 cases); dielectric constant κ 3% low and 37% (76 cases); Tauc gap 13% low and 23% (31 cases, and 1 with no value). Over amorphous materials of all sorts, they were 1% high and 2% for 50 bond lengths, and 1% high and 13% for 53 coordination numbers. No formation energy or thermal conductivity was compared.", "properties": {"density": {"bar": "met", "least_change_taken_as_resolved": "12%"}, "Young's modulus": {"bar": "missed, with an error in a change of 21% (23% among films), against a bar of 11% and 64% for predicting no change", "least_change_taken_as_resolved": "26%"}, "refractive index": {"bar": "missed, with an error in a change of 4.1% among films, against a bar of 3.5% and 19% for predicting no change", "least_change_taken_as_resolved": "7%"}, "dielectric constant κ": {"bar": "missed, with an error in a change of 37% (45% among films), against a bar of 15% and 90% for predicting no change", "least_change_taken_as_resolved": "57%"}, "mean bond length": {"bar": "missed, with an error in a change of 2.7% among films, against a bar of 2% and 22% for predicting no change", "least_change_taken_as_resolved": "4%"}, "mean coordination number": {"bar": "missed, with an error in a change of 13% (15% among films), against a bar of 10% and 69% for predicting no change", "least_change_taken_as_resolved": "17%"}}}, "density_g_per_cm3": {"mean": 6.392, "standard_error": 0.025, "cells": 6}, "youngs_modulus_gpa": {"mean": 101.984, "standard_error": 3.694, "cells": 5}, "static_dielectric_constant": {"mean": 15.08, "standard_error": 1.082, "cells": 4}, "mean_coordination": {"mean": 4.833, "standard_error": 0.033, "cells": 6}, "mean_bond_length_angstrom": {"mean": 2.084, "standard_error": 0.002, "cells": 6}, "formation_energy_ev_per_atom": {"mean": -1.676, "standard_error": 0.002, "cells": 6}, "neighbours": {"In": {"O": {"number": 5.455, "median_distance_angstrom": 2.156}}, "O": {"In": {"number": 2.182, "median_distance_angstrom": 2.156}, "Zn": {"number": 1.685, "median_distance_angstrom": 1.99}}, "Zn": {"O": {"number": 4.212, "median_distance_angstrom": 1.99}}}, "run_times": ["melt and quench on the learned potential PET-MAD-S 1.6 (with VASP's single points, to correct its pressure), 6 runs (99 atoms): 1,828 to 5,951 s each on 16 vCPUs (AMD EPYC, Intel Xeon).", "r²SCAN+rVV10 relaxation in VASP, 6 runs (99 atoms): 736 to 3,564 s each on 16 vCPUs (AMD EPYC, Intel Xeon).", "r²SCAN response to a field in VASP, 4 runs (99 atoms): 2,212 to 4,631 s each on 16 vCPUs (AMD EPYC, Intel Xeon).", "r²SCAN response to a field in VASP (again, by damped steps, as the Born charges had missed their sum rule) (99 atoms): 7,559 s on 16 vCPUs (AMD EPYC).", "r²SCAN+rVV10 force constants in VASP, 4 runs (99 atoms): 1,442 to 2,506 s each on 16 vCPUs (AMD EPYC, Intel Xeon).", "r²SCAN+rVV10 elastic constants in VASP, 5 runs (99 atoms): 2,364 to 4,669 s each on 16 vCPUs (AMD EPYC).", "HSE06 levels in VASP, 4 runs (99 atoms): 217 to 400 s each on 16 vCPUs (AMD EPYC, Intel Xeon).", "r²SCAN optical spectrum in VASP, 4 runs (99 atoms): 1,477 to 2,741 s each on 16 vCPUs (AMD EPYC, Intel Xeon).", "r²SCAN+rVV10 elastic constants in VASP, with no result: 3,139 s on 16 vCPUs (AMD EPYC)."]}